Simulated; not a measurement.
{"step": "Ni(dmap)2* → Ni(dmap)* + dmap*", "abbreviations": {"dmap": "1-dimethylamino-2-propoxide, C5H12NO"}, "face": "Ni₂Al₃(10-11)", "about": "Part of a network of reactions for the thermal atomic layer deposition of Ni2Al3 on itself. The slab was cut from the crystal at rev-vdW-DF2's lattice (a = 4.023, c = 4.895 Å), and is 8.5 Å thick, with its lowest 56% of atoms held and Al outermost. In rev-vdW-DF2 it had the lowest surface energy of 27 endings of 9 low-index faces that aren't polar, each in its smallest cell, at chemical potentials midway between those of the film's equilibria with its two neighbouring solids. In rev-vdW-DF2's tests of this slab with Cl, CO and an adatom, a finer k-mesh than the energies' moved an energy of adsorption by up to 0.01 eV (0.9%), a wider cell (where the site was the same) by 0.01 eV (0.9%), and more held layers by 0.04 eV (2.9%), where the percentages are of those energies' mean size.", "method": "Plane-wave PAW DFT in our DFT code. rev-vdW-DF2 made the structures and vibrations, from starts that learned potentials proposed, and r²SCAN+rVV10, optB88-vdW and RPBE are single points on those structures. optB88-vdW is close kin to rev-vdW-DF2, so their agreement shows little, and RPBE has no dispersion, so it binds large fragments too weakly. A star marks what is adsorbed. Each fragment is alone in its cell on a clean face, where a film that grows is crowded and rough. Energies are electronic, with no zero-point energy unless they say so. The slab is Al96Ni48, with its lowest 80 atoms held, in a cell of 1.93 nm² by 27.5 Å, with a dipole correction. Its k-mesh is 2×2 shifted for structures and 3×3 for energies, which are extrapolated from a Gaussian smearing of 0.2 eV. Each energy had a search for lower electronic states. rev-vdW-DF2's also tested for a magnet, and the other methods have spin only where it found one. Wavenumbers are with the slab held still, so by the reduced mass the stretch of a bond to one of its atoms is too low, by up to about half where that atom is much the lighter. Reactants and products are each at their lowest found, and apart, from runs that aren't among those timed here. For a metal complex that any cycle doses, a whole silane, H2, O2, O3 and N2O, that is only among the forms in which it lands from the gas. Free molecules and solids were relaxed in rev-vdW-DF2 too, in cells and meshes of their own, and each method has one cutoff for them and the slab. Atoms count as bonded within 1.22 times the sum of their covalent radii plus 0.1 Å, and hollows of different stacking aren't told apart.", "search": "The learned potential PET-MAD began 32 scans, and refined the lowest, which it also tried at 24 other places. Another learned potential climbed from 32 copies of the lowest tops. DFT tried 1 of the lowest paths, and a lower one may exist. Moves between sites and conformers are taken to be faster than the step. One calculator jumped between all these structures, which is the likely cause of any warning on its trajectory's energy.", "known_errors": ["Against 15 barriers of small molecules on Ru, Rh, Ir and NiAl, derived from measurements (three are those of functionals that match molecular beams, one of them RPBE), the mean absolute error was 0.41 eV (46% of the mean size) in rev-vdW-DF2, 0.50 (55%) in r²SCAN+rVV10, 0.35 (39%) in optB88-vdW and 0.16 (18%) in RPBE. On average rev-vdW-DF2 put the 7 from the gas 0.56 eV (77%) too low, the 5 splittings on the surface 0.29 eV (31%) too low and the 3 recombinations 0.28 eV (22%) too high. In rev-vdW-DF2, 29 differences between them of over 0.2 eV (0.87 on average) were 58% off, and 86% had the right sign. So rev-vdW-DF2 missed our pass mark (0.2 eV and 25%, with differences under 50% off and 85% right in sign). RPBE met it. Trends between faces are barely tested. No measured case had a halogen, a precursor or a large ligand, or was on Mo or a silicide.", "In all 26 whole reactions that were checked against tabulated enthalpies (of metal halides, carbonyls and RuO₄), all four methods put the way from the gaseous precursor to the film too far uphill, by a mean 1.6 to 1.9 eV a molecule (47% to 57% of the mean size). Their spread doesn't show this error, and how it's shared among the steps is unknown.", "A random 162 steps were searched again on PET-MAD alone, about three times as hard and from another seed. In rev-vdW-DF2 its top was over 0.1 eV lower (about 14% of a typical barrier) in 24, and that much higher in 11. Only 10 of the lower ones were converged saddles that lead to the products, and those were at most 0.5 eV lower.", "As a test of the program alone, VASP made r²SCAN+rVV10 single points on the same structures for 1099 steps of smaller fragments without spin. Its barriers differed from our DFT code's by a mean 0.004 eV (0.6% of their mean size), and by at most 0.03."], "outcome": "The top is a saddle that was converged on DFT's forces, with a negative curvature along its mode. DFT relaxations from its two sides gave the structures before and after it. Those could stop at 0.05 eV/Å, so either may be a shelf and no true minimum.", "top_above_the_reactants_eV": {"rev-vdW-DF2": 0.33, "r²SCAN+rVV10": 0.47, "optB88-vdW": 0.3, "RPBE": 0.45, "range": "0.17 eV, 44% of their mean size (0.17 eV without RPBE)"}, "top_above_the_free_molecule_eV": {"rev-vdW-DF2": -5.06, "r²SCAN+rVV10": -5.02, "optB88-vdW": -5.3, "RPBE": -2.98, "range": "2.32 eV, 51% of their mean size (0.28 eV without RPBE)", "signs": "agree"}, "reaction_energy_eV": {"rev-vdW-DF2": -0.92, "r²SCAN+rVV10": -0.83, "optB88-vdW": -0.9, "RPBE": -1.13, "range": "0.30 eV, 32% of their mean size (0.09 eV without RPBE)", "signs": "agree"}, "rates": {"about": "By transition-state theory, at kT/h over the highest in free energy of the top and the two sides, with no tunnelling, diffusion or count of equivalent paths. Where two fragments meet, a constant is per site, and is to be multiplied by both coverages. The adsorbate's atoms vibrate harmonically on a rigid slab, with imaginary modes and those under 50 cm⁻¹ raised to that, which understates the entropy of what is loosely bound.", "°C": [200, 300, 400], "forward": {"rev-vdW-DF2_zero_point_change_to_the_top_eV": -0.04, "rev-vdW-DF2_prefactor_over_the_top_at_300_°C_per_s": "7.3e+12", "log10_rate_constant_per_s": {"rev-vdW-DF2": [9.7, 10.3, 10.7], "r²SCAN+rVV10": [8.2, 9.1, 9.7], "optB88-vdW": [10.1, 10.6, 11.0], "RPBE": [8.4, 9.2, 9.8], "range": [1.9, 1.5, 1.3], "range_without_RPBE": [1.9, 1.5, 1.3]}}, "backward": {"rev-vdW-DF2_zero_point_change_to_the_top_eV": -0.03, "rev-vdW-DF2_prefactor_over_the_top_at_300_°C_per_s": "2.1e+12", "log10_rate_constant_per_s": {"rev-vdW-DF2": [-0.7, 1.6, 3.2], "r²SCAN+rVV10": [-1.3, 1.1, 2.8], "optB88-vdW": [-0.2, 2.0, 3.6], "RPBE": [-4.3, -1.4, 0.7], "range": [4.1, 3.4, 2.9], "range_without_RPBE": [1.1, 0.9, 0.8]}}, "from_the_gas": {"about": "Of an ideal gas that is trapped at every collision, and then either leaves or takes this step, on 15 sites a nm².", "collisions_per_site_and_s_at_10_Pa": [5000.0, 4500.0, 4200.0], "log10_chance_per_collision": {"rev-vdW-DF2": [0.0, 0.0, 0.0], "r²SCAN+rVV10": [0.0, 0.0, 0.0], "optB88-vdW": [0.0, 0.0, 0.0], "RPBE": [0.0, 0.0, 0.0], "range": [0.0, 0.0, 0.0], "range_without_RPBE": [0.0, 0.0, 0.0]}}}, "in_rev-vdW-DF2": {"apart": {"Ni(dmap)2*": "Ni to 4 Al; O to 2 Al; O to 1 Al; N to 1 Al", "Ni(dmap)*": "Ni to 4 Al; O to 2 Al", "dmap*": "O to 2 Al; N to 1 Al"}, "along_the_path": {"before": {"eV_against_the_top_on_the_structures_mesh": -0.17, "parting_Ni1–O8_Å": 2.16, "bonded": "Ni to 4 Al; O to 1 Al; N to 1 Al; O to 2 Al"}, "top": {"eV_against_the_top_on_the_structures_mesh": 0.0, "parting_Ni1–O8_Å": 2.79, "bonded": "Ni to 4 Al; O to 1 Al; N to 1 Al; O to 2 Al"}, "after": {"eV_against_the_top_on_the_structures_mesh": -0.35, "parting_Ni1–O8_Å": 3.36, "bonded": "Ni to 4 Al; O to 2 Al (×2); N to 1 Al"}}, "at_the_top": {"bonds_to_the_slab_Å": {"Ni1–Al(s)": [2.31, 2.38, 2.42, 2.47], "O8–Al(s)": [1.83], "N12–Al(s)": [2.27], "O27–Al(s)": [1.91, 1.99]}, "own_bonds_Å": {"C2–C6": 1.53, "C6–O8": 1.4, "C6–C9": 1.53, "C9–N12": 1.49, "N12–C13": 1.48, "N12–C17": 1.48, "C21–C25": 1.53, "C25–O27": 1.43, "C25–C28": 1.53, "Ni1–N31": 2.06, "C28–N31": 1.49, "N31–C32": 1.48, "N31–C36": 1.48}, "bader_charge_e": "not given, as its basins were doubtful", "work_function_eV": {"clean": 3.88, "with_it": 2.72}, "largest_move_of_a_slab_atom_Å": 0.4, "wavenumbers_cm-1": "98i 46 74 75 86 93 119 127 137 140 149 161 166 187 192 207 211 220 234 243 249 260 275 279 304 311 317 330 349 393 405 432 446 464 476 479 495 549 553 812 818 849 862 898 902 922 927 979 986 1000 1004 1048 1065 1066 1073 1077 1077 1117 1133 1153 1159 1164 1166 1216 1218 1263 1270 1297 1306 1331 1336 1340 1348 1352 1362 1374 1382 1397 1403 1411 1414 1418 1421 1423 1425 1429 1431 1437 1439 1441 1442 1448 1451 2800 2859 2870 2875 2881 2886 2893 2896 2913 2935 2942 2944 2974 2978 2988 2992 2995 3000 3005 3006 3009 3032 3038 3054", "structure_Å": "Ni1 0.00 0.00 1.50; C2 2.92 2.13 3.37; H3 3.72 2.46 2.69; H4 2.79 1.05 3.23; H5 3.24 2.32 4.41; C6 1.62 2.87 3.07; H7 0.88 2.59 3.86; O8 1.04 2.57 1.83; C9 1.82 4.38 3.16; H10 1.89 4.69 4.22; H11 2.75 4.67 2.65; N12 0.72 5.15 2.50; C13 -0.59 4.79 3.10; H14 -0.56 4.89 4.20; H15 -1.36 5.46 2.69; H16 -0.85 3.76 2.82; C17 0.97 6.57 2.78; H18 0.98 6.76 3.87; H19 0.18 7.19 2.33; H20 1.94 6.87 2.35; C21 -3.96 2.16 3.51; H22 -3.41 3.09 3.30; H23 -4.11 2.08 4.60; H24 -4.94 2.24 3.03; C25 -3.20 0.95 2.96; H26 -3.79 0.05 3.18; O27 -3.06 1.05 1.54; C28 -1.85 0.85 3.68; H29 -1.27 1.77 3.51; H30 -2.07 0.78 4.76; N31 -0.97 -0.30 3.30; C32 -1.71 -1.57 3.37; H33 -2.49 -1.61 2.60; H34 -2.18 -1.70 4.37; H35 -1.02 -2.40 3.19; C36 0.14 -0.36 4.27; H37 0.84 -1.16 3.97; H38 0.68 0.59 4.29; H39 -0.24 -0.57 5.29; Al(s) -0.91 -1.38 -0.11; Al(s) 1.14 1.76 0.19; Al(s) -1.60 1.28 0.21; Al(s) 1.72 -0.86 0.11; Al(s) 0.73 4.61 0.29; Al(s) -4.34 0.85 0.13"}}, "notes": ["Whatever has over nine atoms other than H is in a wider cell than the rest. Each energy is taken against its own cell's clean slab."], "run_times": ["a search for a fragment's poses with the learned potential PET-MAD (183 atoms): 2,206 s on 16 vCPUs (Intel Xeon).", "a search for a step's saddles with the learned potential PET-MAD (183 atoms): 4,178 s on 16 vCPUs (Intel Xeon).", "rev-vdW-DF2 search for a saddle and its ends in our DFT code, with the learned potential PET-MAD choosing the steps (183 atoms): 3,592 s on 16 vCPUs (Intel Xeon).", "rev-vdW-DF2 relaxation of a slab in our DFT code (144 atoms): 128 s on 16 vCPUs (Intel Xeon).", "rev-vdW-DF2 single point on a slab in our DFT code, with a search for lower electronic states, 2 runs (144 atoms): 99 to 707 s each on 16 vCPUs (AMD EPYC, Intel Xeon).", "r²SCAN+rVV10 single point on a slab in our DFT code, with a search for lower electronic states, 2 runs (144 to 183 atoms): 380 to 770 s each on 16 vCPUs (Intel Xeon).", "optB88-vdW single point on a slab in our DFT code, with a search for lower electronic states, 2 runs (144 to 183 atoms): 102 to 147 s each on 16 vCPUs (AMD EPYC).", "RPBE single point on a slab in our DFT code, with a search for lower electronic states, 2 runs (144 to 183 atoms): 76 to 360 s each on 16 vCPUs (AMD EPYC, Intel Xeon).", "searches for saddles and their ends with a learned potential, and not DFT (183 atoms): 29 s on one shared H100.", "a run of our DFT code that needed more memory (183 atoms): 312 s on 16 vCPUs (Intel Xeon).", "rev-vdW-DF2 single point on a slab in our DFT code, with a search for lower electronic states (183 atoms): 629 s on 32 vCPUs (Intel Xeon).", "rev-vdW-DF2 force constants of an adsorbate by finite differences in our DFT code, 7 runs (183 atoms): 994 to 5,050 s each on 16 vCPUs (AMD EPYC, Intel Xeon)."]}